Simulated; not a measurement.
{"formula": "HgH2F3", "space_group": "P2_1/m", "property": "band gap", "method": {"name": "HSE06, without phonons or spin–orbit coupling, but for the values that name the coupling", "program": "dft", "known_error": "In our tests HSE06 closed several narrow gaps, of up to 0.3 eV, and an optical one of 0.75 eV. A zero can also be false where the real crystal has a lower symmetry."}, "notes": ["The calculation keeps the crystal's symmetry, so it could miss a gap that needs orbitals or charges to order, or atoms to pair."], "caution": "The crystal's structure or ground state is in some doubt; see the notes after the results.", "values": {"band_gap_eV": 0.0, "band_gap_with_spin_orbit_eV": 0.0}, "structure": {"cell": {"a": 5.558, "b": 3.308, "c": 7.715, "beta": 96.75}, "sites": [["Hg", "2e", 0.1884, 0.25, 0.0559], ["H", "2e", 0.7197, 0.25, 0.2882], ["H", "2e", 0.7669, 0.25, 0.5609], ["F", "2e", 0.5849, 0.25, 0.1336], ["F", "2e", 0.697, 0.25, 0.6713], ["F", "2e", 0.8495, 0.25, 0.3906]], "relaxed_in": "r²SCAN+rVV10", "starting_structure": "a calculated one from the Alexandria database"}, "ground_state": {"method": "r²SCAN+rVV10", "program": "dft", "energy_above_hull_meV_per_atom": 34, "band_gap_eV": 0.0, "band_gap_with_spin_orbit_eV": 0.0, "magnetic_order": "none"}, "notes_on_the_results": {"notes": ["The valence and conduction bands overlap, by at least 0.16 eV.", "When HSE06 is made self-consistent with spin–orbit coupling, any gap is still under 0.05 eV.", "The remaining notes are on the crystal's structure and ground state.", "The ground state's bands, in r²SCAN+rVV10, touch or overlap only slightly, and that functional can close a real gap."]}, "run_times": {"this_property": ["HSE06 single point with band energies (12 atoms, 120 k-points, bands at 5 k-points): 54 s on 16 vCPUs (Intel Xeon).", "HSE06+SOC single point with band energies (12 atoms, 120 k-points, bands at 2 k-points): 2.6 min on 16 vCPUs (Intel Xeon).", "Together these used 55 vCPU-minutes."]}}